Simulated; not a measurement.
{"guest": "Ga", "face": "Mo₃Si(110)", "about": "Ga in place of Mo, from the face inwards. That bears on whether it gathers at the face of a growing film of Mo3Si, or is buried in it. The face was cut from the crystal with a = 4.89 Å, with Si outermost.", "method": "Plane-wave PAW DFT in VASP 6.6.1, with its usual datasets at 450 eV. rev-vdW-DF2 made the structures, from the proposals of the learned potential PET-MAD. RPBE, BEEF-vdW and r²SCAN+rVV10 are single points on those, with all lengths scaled to each one's own lattice. The face is an ideal one, in a small cell with no other defect, and energies are electronic unless they say otherwise. The slab is Mo36Si16, 10.1 Å thick with its lowest 16 atoms held, in a cell of 0.68 nm² by 23.9 Å. Its k-mesh is 3×3 for structures and 4×4 shifted for energies, which are extrapolated from a Gaussian smearing of 0.2 eV, and have a dipole correction. The slab's runs have no spin, and each state was tested for a magnet from one start in rev-vdW-DF2. Against rev-vdW-DF2's, lengths are +0.8% in RPBE, +0.4% in BEEF-vdW, -0.2% in r²SCAN+rVV10. The guest is counted from GaH3 less 3/2 H2, in the gas, and the atom that it replaces from solid Mo, which needn't be in equilibrium with this compound.", "search": "One Mo atom was replaced in each of 4 of its planes. At each site, PET-MAD relaxed 32 starts up to 1.5 Å off the site, and DFT the lowest one or two that stayed within 2.4 Å of it and left the other atoms on theirs. Any structure in which whole planes of the film had slid was set aside, even if lower, since these values are for the unfaulted film. The guest may be lower between the atoms, on top of the face, or where a neighbour has filled the site, none of which is sought here, and nor is any barrier.", "known_errors": ["Our check against measurements, mostly quoted ones, had only lone atoms in pure metals, with no halogen and only two on a lattice site. It added the interstitials' zero-point energies. For the deepest H's energy against the enthalpy of solution in the bulk, in 14 cases (H), rev-vdW-DF2 was off by a mean 0.11 eV (24% of their mean size), and by 21% in the changes between them, which met our mark. The first figure is 42% in RPBE, 52% in BEEF-vdW and 23% in r²SCAN+rVV10. For the face's state against the deepest, beside the enthalpy of segregation, in 15 cases (C, S, Si and H), rev-vdW-DF2 was off by a mean 0.29 eV (23% of their mean size), and by 56% in the changes between them, which missed our mark. The first figure is 25% in RPBE, 25% in BEEF-vdW and 30% in r²SCAN+rVV10. Those on a lattice site were off by 0.70 eV (50%) and 0.75 eV (79%), against measurements that we had marked beforehand as weak.", "In random samples, the differences between a case's states and tops moved by a mean 0.01 eV (1% of their mean size) and at most 0.10 eV, in 174 cases, with two more k-points each way in rev-vdW-DF2. Lone atoms' formation energies then moved by a mean 0.01 eV (1% of their mean size) and at most 0.14 eV, in 171 cases. The Bader charges' grid wasn't tested.", "Our DFT code, a second code with its own datasets, differed on the energies between states and tops by a mean 0.02 eV (1% of their mean size) and at most 0.14 eV, in 122 cases, and in r²SCAN+rVV10 by a mean 0.02 eV (1% of their mean size) and at most 0.15 eV, in 122 cases. It didn't repeat the formation energies.", "On lattice sites, a larger slab moved those differences in rev-vdW-DF2 by a mean 0.11 eV (13% of their mean size) and at most 0.53 eV, in 18 cases, and the formation energies by a mean 0.09 eV (5% of their mean size) and at most 0.59 eV, in 20 cases.", "Between the atoms, a larger slab moved those differences in rev-vdW-DF2 by a mean 0.08 eV (4% of their mean size) and at most 0.37 eV, in 9 cases, and the formation energies by a mean 0.05 eV (4% of their mean size) and at most 0.20 eV, in 9 cases.", "With three times the starts, on the same potential, 1 of 119 states and 1 of 15 tops were new or over 0.05 eV lower."], "sites": [{"site_under_the_outermost_atoms_Å": 0.6, "the_guest_lies": "in the site", "formation_energy_eV": {"rev-vdW-DF2": -0.83, "RPBE": -0.42, "BEEF-vdW": -0.63, "r²SCAN+rVV10": -0.77, "range": "0.41 eV, 62% of their mean size", "signs": "agree"}, "energy_over_that_at_4.1_Å_eV": {"rev-vdW-DF2": -0.83, "RPBE": -0.75, "BEEF-vdW": -0.79, "r²SCAN+rVV10": -0.74, "range": "0.09 eV, 12% of their mean size", "signs": "agree"}, "in_rev-vdW-DF2": {"move_off_the_site_Å": 0.22, "height_over_the_clean_face's_outermost_atoms_Å": -0.46, "nearest_neighbours_Å": {"Si": [2.61, 2.61, 2.85, 2.93], "Mo": [2.69, 2.85, 2.85, 3.1, 3.11]}, "bader_charge_e": 0.2, "largest_move_of_a_film_atom_Å": 0.1, "it_and_its_neighbours_Å": "Ga 0.00 0.00 -0.46; Si 1.89 1.74 0.02; Si -1.01 -2.36 0.02; Mo -1.57 1.11 -2.35; Mo 2.62 -0.36 -1.53; Mo 1.21 -2.35 -1.53; Si 0.47 -0.34 -3.26; Si -2.35 1.66 0.05; Mo 1.08 2.19 -2.38; Mo -1.71 -1.75 -2.38"}}, {"site_under_the_outermost_atoms_Å": 1.5, "the_guest_lies": "beside or over the vacancy, rather than in it", "formation_energy_eV": {"rev-vdW-DF2": -0.87, "RPBE": -0.49, "BEEF-vdW": -0.66, "r²SCAN+rVV10": -0.85, "range": "0.38 eV, 53% of their mean size", "signs": "agree"}, "energy_over_that_at_4.1_Å_eV": {"rev-vdW-DF2": -0.86, "RPBE": -0.81, "BEEF-vdW": -0.81, "r²SCAN+rVV10": -0.81, "range": "0.05 eV, 6% of their mean size", "signs": "agree"}, "in_rev-vdW-DF2": {"move_off_the_site_Å": 1.21, "height_over_the_clean_face's_outermost_atoms_Å": -0.32, "nearest_neighbours_Å": {"Si": [2.39, 2.39], "Mo": [2.64, 2.64, 2.81, 2.81]}, "bader_charge_e": -0.05, "largest_move_of_a_film_atom_Å": 0.19, "it_and_its_neighbours_Å": "Ga 0.00 0.00 -0.32; Si -0.85 2.21 0.06; Si 0.85 -2.20 0.06; Mo -1.34 -1.92 -1.53; Mo 1.34 1.92 -1.53; Mo 2.76 -0.45 -0.59; Mo -2.76 0.45 -0.59"}}, {"site_under_the_outermost_atoms_Å": 2.4, "the_guest_lies": "in the site", "formation_energy_eV": {"rev-vdW-DF2": -0.12, "RPBE": 0.24, "BEEF-vdW": 0.05, "r²SCAN+rVV10": -0.15, "range": "0.39 eV, 279% of their mean size", "signs": "differ"}, "energy_over_that_at_4.1_Å_eV": {"rev-vdW-DF2": -0.12, "RPBE": -0.09, "BEEF-vdW": -0.11, "r²SCAN+rVV10": -0.12, "range": "0.03 eV, 27% of their mean size", "signs": "agree"}, "in_rev-vdW-DF2": {"move_off_the_site_Å": 0.09, "height_over_the_clean_face's_outermost_atoms_Å": -2.43, "nearest_neighbours_Å": {"Si": [2.5, 2.58, 2.8, 2.8], "Mo": [2.51, 2.53, 2.85, 2.85, 2.89, 2.89]}, "bader_charge_e": 0.07, "largest_move_of_a_film_atom_Å": 0.12, "it_and_its_neighbours_Å": "Ga 0.00 0.00 -2.43; Si -0.73 0.51 -0.09; Mo -1.55 1.10 -4.08; Mo 1.40 -0.99 -0.57; Si 2.00 -1.41 -3.24; Si 0.56 2.62 -3.24; Si -2.29 -1.40 -3.24; Mo 2.60 1.16 -2.39; Mo -0.23 -2.84 -2.39; Mo -0.15 -1.40 -4.95; Mo 1.27 0.61 -4.95"}}, {"site_under_the_outermost_atoms_Å": 4.1, "the_guest_lies": "in the site", "formation_energy_eV": {"rev-vdW-DF2": 0.0, "RPBE": 0.33, "BEEF-vdW": 0.16, "r²SCAN+rVV10": -0.03, "range": "0.36 eV, 277% of their mean size", "signs": "too near zero to tell"}, "in_rev-vdW-DF2": {"move_off_the_site_Å": 0.03, "height_over_the_clean_face's_outermost_atoms_Å": -4.08, "nearest_neighbours_Å": {"Mo": [2.46, 2.49, 2.99, 2.99, 2.99, 2.99, 2.99, 3.0], "Si": [2.72, 2.72, 2.76, 2.78]}, "bader_charge_e": 0.11, "largest_move_of_a_film_atom_Å": 0.06, "it_and_its_neighbours_Å": "Ga 0.00 0.00 -4.08; Mo -1.43 1.01 -5.81; Mo 1.48 -1.05 -2.37; Si 2.09 1.52 -3.22; Si -0.74 -2.48 -3.22; Si -2.15 1.52 -3.23; Si 0.68 -0.48 -6.73; Mo -1.48 -0.47 -1.53; Mo -0.06 1.55 -1.53; Mo 2.81 -0.48 -4.98; Mo 1.38 -2.49 -4.98; Mo 1.36 2.02 -5.82; Mo -1.45 -1.96 -5.82"}}], "run_times": ["rev-vdW-DF2 single points on a crystal at several volumes in VASP, 2 runs (1 to 8 atoms): 353 to 710 s each on 16 vCPUs (AMD EPYC).", "RPBE single points on a crystal at several volumes in VASP, 2 runs (1 to 8 atoms): 25 to 120 s each on 16 vCPUs (AMD EPYC).", "BEEF-vdW single points on a crystal at several volumes in VASP, 2 runs (1 to 8 atoms): 420 to 517 s each on 16 vCPUs (AMD EPYC, Intel Xeon).", "r²SCAN+rVV10 single points on a crystal at several volumes in VASP, 2 runs (1 to 8 atoms): 94 to 455 s each on 16 vCPUs (AMD EPYC).", "a search with the learned potential PET-MAD, 5 runs (52 atoms): 25 to 63 s each on 16 vCPUs (AMD EPYC, Intel Xeon).", "rev-vdW-DF2 relaxation of a slab in VASP, with the learned potential PET-MAD choosing the steps, 6 runs (52 atoms): 628 to 1,158 s each on 16 vCPUs (AMD EPYC, Intel Xeon).", "rev-vdW-DF2 single point on a slab in VASP, with Bader's charges by critic2, 5 runs (52 atoms): 678 to 943 s each on 16 vCPUs (AMD EPYC, Intel Xeon).", "RPBE, BEEF-vdW and r²SCAN+rVV10 single points on a slab in VASP, 5 runs (52 atoms): 2,373 to 4,197 s each on 16 vCPUs (AMD EPYC, Intel Xeon).", "rev-vdW-DF2 test for spin in VASP, 5 runs (52 atoms): 1,137 to 1,909 s each on 16 vCPUs (AMD EPYC, Intel Xeon).", "rev-vdW-DF2 relaxation of a molecule, and its single points in four functionals, in VASP, 2 runs (2 to 4 atoms): 132 to 321 s each on 16 vCPUs (AMD EPYC)."]}